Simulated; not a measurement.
{"formula": "InGaP2", "space_group": "R3m", "property": "self-trapping of a carrier as a small polaron", "of": {"carrier": "electron"}, "method": {"name": "r²SCAN supercell at one k-point, searched from several distortions in PBEsol, with the carrier's self-interaction avoided by taking its energy from an orbital of the distorted, neutral cell and its forces from a run with a twentieth of it", "program": "VASP 6.6.1, with our DFT code for the permittivities", "known_error": "In 34 cases in oxides and halides, of which only three were free holes, it agreed with measurement on whether a carrier traps itself."}, "notes": ["A starting distortion around a single atom was calculated for Ga, and for no other element."], "caution": "The crystal's structure or ground state is in some doubt; see the notes after the results.", "values": {"trapping_energy_eV": 0.0}, "structure": {"cell": {"a": 4.014, "c": 19.761}, "sites": [["In", "3a", 0, 0, 0], ["Ga", "3a", 0, 0, 0.4997], ["P", "3a", 0, 0, 0.1293], ["P", "3a", 0, 0, 0.6187]], "relaxed_in": "r²SCAN", "starting_structure": "a calculated one from the Materials Project"}, "ground_state": {"method": "r²SCAN", "program": "our DFT code", "energy_above_hull_meV_per_atom": 42, "magnetic_order": "none"}, "notes_on_the_results": {"notes": ["The supercell has 48 atoms, and its images lie 10.6 Å apart. In that cell, at one mean-value k-point, away from Γ, VASP relaxed two starting distortions with PBEsol, in which none bound the electron, and then the likeliest of them with r²SCAN. In r²SCAN, at that k-point, the undistorted cell's lowest empty orbital is 62% on Ga, 32% on P and 6% on In, counting only what lies within spheres about the atoms, which would miss much of it if it is s-like.", "No self-trapped electron was found. From the likeliest starting structure it spread too far to count as localised in both functionals, even when the forces that it exerts on the atoms were artificially increased. So the trapping energy is given as 0. A large polaron, wider than the cell, isn't ruled out.", "The remaining notes are on the crystal's structure and ground state.", "Another structure of this formula, one from Alexandria in space group I-42d, lies 30 meV per atom below the crystal.", "At its size, the gap in r²SCAN is typically 20 to 40% too narrow, by our tests, and can be under half the real one."]}, "run_times": {"this_property": ["Our DFT code, r²SCAN single point (4 atoms, 108 k-points): 6 s on 4 vCPUs (AMD EPYC).", "Our DFT code, r²SCAN DFPT Γ-point phonons, permittivity and Born charges with their ground state (4 atoms, 256 k-points, 864-point k-mesh for the density and further k-points of its own for the field's response): 25 s on 16 vCPUs (AMD EPYC)."]}}